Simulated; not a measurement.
{"formula": "MgNiF6", "space_group": "R-3", "property": "electronic permittivity and Born charges", "method": {"name": "HSE06 perturbation theory, with the ions held, on the structure from r²SCAN+U (U = 2.4 eV on Ni)", "program": "dft", "known_error": "In our tests of HSE06 on 19 crystals without moments, the electronic permittivity was typically 2% from the measured one, and at worst 35% too low."}, "notes": ["The indices and the reflectance, at normal incidence, hold well below the gap and above the vibrations, and the polarisability is by Clausius and Mossotti's relation. A single permittivity is a mean over directions, and the single index and the reflectance follow from the mean electronic permittivity. The principal indices are listed lowest first, and the birefringence is their spread.", "Tensors have x along a and y in the plane of a and b, and a Born tensor is that of the atom at its site's listed position, with a row for each direction of the field.", "The structure's stability wasn't tested in HSE06.", "The remaining notes are on the crystal's structure and ground state.", "In a compound of low-spin Fe, Co or Ni without moments, the gap in r²SCAN+U can be too wide as well as too narrow."], "structure": {"cell": {"a": 4.831, "c": 13.021}, "sites": [["Mg", "3a", 0, 0, 0], ["Ni", "3b", 0, 0, 0.5], ["F", "18f", 0.0193, 0.3086, 0.5789]], "relaxed_in": "r²SCAN+U (U = 2.4 eV on Ni)", "starting_structure": "a calculated one from the Materials Project"}, "values": {"electronic_permittivity": 2.71, "refractive_index": 1.65, "principal_refractive_indices": [1.638, 1.638, 1.659], "birefringence": 0.02, "reflectance_below_the_gap": 0.06, "electronic_polarisability_Å3_per_formula_unit": 7.59, "electronic_permittivity_tensor": [[2.68, 0, 0], [0, 2.68, 0], [0, 0, 2.75]], "born_charges_e": [{"site": "Mg", "mean": 2.6, "tensor": [[2.48, -0.64, 0], [0.64, 2.48, 0], [0, 0, 2.84]]}, {"site": "Ni", "mean": 2.71, "tensor": [[2.72, 0.05, 0], [-0.05, 2.72, 0], [0, 0, 2.69]]}, {"site": "F", "mean": -0.88, "tensor": [[-0.51, 0.28, 0.2], [0.08, -1.22, -0.66], [0.08, -0.65, -0.92]]}]}, "ground_state": {"method": "r²SCAN+U", "program": "dft", "energy_above_hull_meV_per_atom": 0, "magnetic_order": "none"}, "run_times": {"this_property": ["HSE06 single point (8 atoms, 4×4×4 k-mesh): 8 s on 16 vCPUs (AMD EPYC).", "HSE06 DFPT permittivity and Born charges with their ground state (8 atoms, 4×4×4 k-mesh, further k-points of its own for the field's response): 23 s on 16 vCPUs (AMD EPYC).", "Together these used 8.3 vCPU-minutes."]}}